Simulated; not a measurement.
{"formula": "YSc5Rh6", "space_group": "Cmmm", "property": "plasma frequency and Fermi velocity", "method": {"name": "r²SCAN", "program": "The DFT code and BoltzTraP2 26.3.1", "known_error": "In our tests on 28 metals, its plasma frequencies missed the measured ones by 13% in the median and were mostly too high, most of all in the magnets Fe and FeSn, at 1.7 and 2.6 times the measured."}, "notes": ["BoltzTraP2 interpolated the bands from 16704 irreducible k-points. The sums over the Fermi surface are at 300 K, without spin–orbit coupling. The plasma frequency is Drude's, unscreened. All electrons are taken to have one mean free path λ, which isn't calculated. Correlations that make electrons heavier are left out."], "structure": {"cell": {"a": 4.586, "b": 13.773, "c": 6.5}, "sites": [["Y", "2a", 0, 0, 0], ["Sc", "2d", 0, 0, 0.5], ["Sc", "4i", 0, 0.3307, 0], ["Sc", "4j", 0, 0.3331, 0.5], ["Rh", "4l", 0, 0.5, 0.2596], ["Rh", "8n", 0, 0.1698, 0.2544]], "relaxed_in": "r²SCAN", "starting_structure": "a calculated one from the Alexandria database"}, "values": {"plasma_frequency_eV": 4.44, "rms_fermi_velocity_1e5_m_per_s": 6.6, "resistivity_times_mean_free_path_1e-16_ohm_m2": 17.4, "lowest_plasma_frequency_eV": 4.32, "highest_plasma_frequency_eV": 4.54, "resistivity_times_mean_free_path_along_best_axis_1e-16_ohm_m2": 16.8, "resistivity_times_mean_free_path_along_worst_axis_1e-16_ohm_m2": 17.9}, "ground_state": {"method": "r²SCAN", "program": "dft", "energy_above_hull_meV_per_atom": 21, "magnetic_order": "none"}, "notes_on_the_results": {"notes": ["The plasma frequency is 4.54 eV along a, 4.45 along b and 4.32 along c, with a root mean square of 4.44. On their own k-mesh, these sums have 0.30 states per eV and atom at the Fermi level.", "The resistivity times λ is 16.8 × 10⁻¹⁶ Ω m² along a, 17.6 along b and 17.9 along c, with a harmonic mean of 17.4."]}, "run_times": {"this_property": ["r²SCAN single point with band energies, 41 runs (12 atoms, 216 k-points): from 10 s (bands at 72 k-points) to 44 s (bands at 982 k-points) on 16 vCPUs (AMD EPYC), summing to 22 min.", "BoltzTraP2, band interpolation and Boltzmann transport, 5 runs (12 atoms, 8 bands): from 8 s (72 irreducible k-points) to 1.9 min (3,141 irreducible k-points) on 4 vCPUs (AMD EPYC), summing to 2.8 min.", "BoltzTraP2, band interpolation and Boltzmann transport, 2 runs (12 atoms, 8 bands): 7.6 min (8,344 irreducible k-points) and 21 min (16,704 irreducible k-points) on 32 vCPUs.", "Together these used 21 vCPU-hours."]}}